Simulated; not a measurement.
{"material": "amorphous SiO₂/largely crystalline HfO₂ with an oxide layer of 75% Zr and 25% La", "family": "dipole layers between amorphous silica and largely crystalline hafnia", "design": {"dopant": "La", "codopant": "Zr", "share": 75}, "added_cations_1e14_per_cm2": {"La": 1.81, "Zr": 5.44}, "method": "Learned potentials made this structure. NEP89 quenched the two films, and PET-MAD relaxed them, and then, with every mass set to 25 u, melted the middle of the stack at 5000 K, held it at 3200 K for 4.5 ps, cooled it to 1400 K in 9 ps and then to 100 K, and relaxed it. r²SCAN at 500 eV (PAW, Γ point, dipole correction) then relaxed it for up to 12 steps, towards 0.12 eV/Å. Atoms tagged 0 stayed where the potentials put them, and those tagged 2 moved as one body. The undoped stacks' and crystalline oxides' values were calculated beforehand in the DFT code, with the same PAW files. A threshold shift is the vacuum step of a blank, which is the same stack with a layer of HfO₂, less this stack's.", "check_against_measurements": "This method missed its check: for six elements, differences between mean shifts were 0.32 V off, where 0.25 was allowed and predicting no change gives 0.44. That supports a large change's direction, and not its size. The other quantities are unchecked. No measured shift was compared for Zr.", "limits": "There is no silicon channel, gate metal or fixed charge, and the layer was put at the interface by hand. The potentials have no explicit long-range electrostatics. PET-MAD's energies favour large dipoles more than r²SCAN's do, so it probably exaggerates differences between layers. The slab's free faces can set its gap. The melt's height is fixed by an assumed volume for each oxide, which the added thickness mostly repeats.", "note": "This is one small glass. Its step scatters from glass to glass by 0.6 to 1.2 V, depending on the layer, so only the mean of many is a prediction. A state's shares are as the DFT code divides it among the atoms, and another division would give other shares.", "zero_of_the_shifts": "The blank only adds HfO₂ to HfO₂, which should shift nothing, yet its vacuum step lies 0.26 ± 0.05 V from that of the stack with no layer, for an unknown cause. So the zero of these shifts is unsure by about that much, and those from the blank were mostly more negative than the measured ones. This layer's mean shift is negative from the blank and positive from the stack with no layer, so the calculation doesn't show which way it moves a threshold.", "threshold_shift_of_all_cells_V": {"mean": -0.254, "standard_error": 0.067, "cells": 128, "mean_from_the_stack_with_no_layer": 0.01}, "r2SCAN": {"vacuum_step_hafnia_less_silica_eV": -2.515, "slab_gap_eV": 3.783, "highest_filled_state_shares": {"O": 0.95, "Si": 0.03, "Hf": 0.0, "La": 0.02, "Zr": 0.0}, "lowest_empty_state_shares": {"O": 0.39, "Si": 0.0, "Hf": 0.61, "La": 0.0, "Zr": 0.0}, "threshold_shift_V": 1.425, "largest_force_left_eV_per_angstrom": 0.112, "dopants": {"La": {"effective_coordination_number": 5.23, "oxygen_bond_angstrom": 2.436, "share_of_its_oxygens_on_Si": 0.78, "share_of_its_oxygens_on_Hf": 0.22}, "Zr": {"effective_coordination_number": 5.04, "oxygen_bond_angstrom": 2.07, "share_of_its_oxygens_on_Si": 0.46, "share_of_its_oxygens_on_Hf": 0.54}}, "Si_O_Si_bridges": 39, "oxygens_on_one_Si": 18, "O_O_bonds": 0}, "structure_from_the_learned_potentials": {"cell_angstrom": [10.5, 10.5, 30.0], "elements": "O O O Si O O Si Si O O O O O O Si O O Si Si O O O Si O O Si Si Si Si O O O Si Si O O O O O O O O O Si O Si O O O O O O Si Si Si O Si O Si O Si O O Si O Si Si O O O O O O O Hf Hf O O O Hf O O O Hf O Hf Hf O O O O Hf O Hf O O Hf O Hf O Hf O O Hf O Hf O O O O O O Hf O O O O Hf Hf Hf O O O O O Hf O Hf O O O Hf Hf Hf O O Hf O Hf O O O O O O La O Zr O O O O O O O La O Zr O O Zr Zr O Zr Zr O O", "tags": "01010100010011000111100111110000001010000111001100110011100000001111001121211112211112222111111121111222212212222111221122211112121121122122112111111111111111111111111", "positions_angstrom": [[1.491, 1.993, 9.098], [2.796, 4.057, 10.654], [9.067, 2.102, 5.592], [5.268, 5.271, 13.957], [9.126, 8.83, 7.749], [2.33, 5.96, 12.427], [10.117, 4.784, 8.473], [3.852, 3.66, 6.761], [1.049, 8.034, 7.816], [4.228, 4.368, 13.055], [8.272, 7.332, 5.749], [5.706, 0.946, 8.319], [7.32, 2.303, 9.874], [0.332, 10.138, 9.247], [5.2, 6.271, 7.375], [8.322, 10.027, 5.554], [3.523, 3.583, 8.321], [0.669, 0.968, 10.104], [2.813, 4.421, 12.223], [8.557, 3.748, 11.877], [0.157, 6.195, 15.903], [2.605, 4.09, 5.848], [10.39, 8.672, 8.752], [1.256, 0.451, 11.546], [4.663, 6.005, 15.359], [8.397, 2.288, 11.083], [9.225, 5.502, 15.635], [8.824, 5.213, 11.135], [1.323, 4.971, 6.223], [8.034, 4.657, 5.946], [4.728, 7.453, 6.369], [4.507, 6.543, 8.823], [7.152, 0.854, 9.07], [3.943, 8.838, 6.665], [2.652, 7.592, 10.4], [4.949, 4.838, 6.671], [9.982, 4.782, 10.06], [9.481, 3.463, 7.769], [6.614, 1.457, 5.873], [8.233, 0.871, 7.851], [0.058, 4.29, 5.483], [7.144, 10.236, 10.206], [5.988, 1.586, 14.119], [3.953, 7.937, 9.49], [1.112, 4.947, 7.851], [1.286, 8.006, 6.204], [6.818, 8.829, 15.739], [3.87, 1.723, 10.394], [4.82, 10.1, 6.238], [6.773, 6.34, 7.636], [7.497, 5.893, 10.643], [9.979, 7.786, 10.051], [9.26, 3.594, 6.152], [5.319, 1.043, 6.728], [2.94, 2.784, 9.619], [4.975, 8.673, 10.478], [7.944, 7.81, 16.322], [9.29, 6.03, 7.834], [9.034, 8.709, 6.125], [0.013, 8.662, 5.475], [8.076, 6.075, 6.752], [2.578, 8.879, 5.815], [1.52, 6.485, 5.726], [8.101, 0.973, 6.228], [9.557, 6.295, 12.15], [2.448, 7.498, 11.995], [10.039, 7.765, 11.67], [0.978, 8.16, 12.263], [3.565, 8.89, 8.244], [4.25, 2.17, 6.332], [5.646, 6.662, 13.184], [9.174, 8.986, 12.313], [6.867, 5.362, 23.818], [7.257, 3.052, 18.387], [4.155, 5.599, 23.918], [3.758, 6.507, 17.202], [1.595, 9.436, 17.749], [3.649, 7.167, 20.159], [9.251, 5.797, 19.365], [4.271, 1.696, 23.958], [8.179, 0.247, 23.96], [2.963, 7.935, 15.921], [1.67, 6.994, 18.172], [7.315, 5.224, 18.585], [0.316, 3.734, 18.439], [6.936, 7.289, 23.132], [1.372, 3.555, 22.349], [5.233, 7.312, 24.351], [10.452, 3.479, 23.937], [4.444, 10.063, 15.38], [9.283, 9.072, 19.463], [9.622, 0.31, 20.233], [10.022, 1.587, 13.731], [2.023, 8.618, 19.615], [8.325, 1.239, 21.569], [0.85, 9.486, 14.715], [9.529, 9.069, 23.753], [2.222, 4.541, 20.687], [4.248, 4.824, 19.983], [5.619, 0.682, 17.457], [5.908, 1.721, 19.114], [7.995, 8.047, 24.525], [8.282, 6.172, 21.987], [9.145, 5.099, 23.512], [5.662, 1.946, 22.525], [5.099, 8.594, 20.022], [2.685, 2.105, 22.876], [4.865, 5.386, 22.103], [1.053, 10.234, 20.46], [2.3, 5.011, 23.355], [2.949, 10.488, 24.117], [8.454, 9.002, 22.043], [6.357, 3.867, 22.37], [9.345, 8.578, 16.551], [3.24, 9.38, 21.789], [4.435, 2.86, 19.717], [10.228, 6.759, 23.998], [4.144, 8.926, 23.587], [0.902, 5.445, 19.337], [6.313, 0.299, 15.59], [4.602, 3.646, 24.432], [5.463, 0.006, 24.078], [7.99, 3.286, 23.416], [7.469, 6.987, 17.618], [4.689, 8.126, 17.899], [9.1, 2.65, 17.321], [6.525, 4.371, 20.477], [9.356, 1.791, 23.294], [7.677, 1.501, 12.298], [0.177, 0.341, 23.905], [6.757, 7.369, 20.096], [1.968, 3.082, 17.312], [6.799, 0.106, 22.452], [8.703, 7.454, 20.362], [0.785, 7.208, 20.625], [2.848, 7.339, 23.813], [1.658, 0.209, 22.384], [2.189, 3.842, 15.56], [1.264, 6.816, 22.606], [5.769, 8.76, 22.184], [0.309, 1.818, 21.742], [0.027, 5.075, 21.96], [0.806, 8.785, 22.721], [6.188, 0.112, 20.34], [1.719, 3.431, 12.856], [6.865, 7.963, 11.465], [9.387, 4.235, 14.585], [0.135, 10.298, 13.101], [7.948, 1.755, 15.828], [9.78, 1.709, 10.544], [2.843, 4.807, 18.249], [0.308, 2.264, 16.316], [3.666, 9.873, 19.289], [8.179, 6.644, 15.163], [8.574, 4.666, 16.926], [5.321, 0.617, 11.729], [5.927, 9.373, 13.239], [3.514, 10.035, 17.215], [3.386, 8.367, 12.945], [6.546, 4.323, 14.218], [0.795, 8.181, 16.271], [0.636, 3.169, 14.449], [5.284, 5.449, 18.342], [4.729, 8.201, 14.373], [7.672, 2.714, 13.983], [9.292, 1.265, 18.652], [2.974, 1.432, 17.362]]}, "structure_after_r2SCAN": {"cell_angstrom": [10.5, 10.5, 30.0], "elements": "O O O Si O O Si Si O O O O O O Si O O Si Si O O O Si O O Si Si Si Si O O O Si Si O O O O O O O O O Si O Si O O O O O O Si Si Si O Si O Si O Si O O Si O Si Si O O O O O O O Hf Hf O O O Hf O O O Hf O Hf Hf O O O O Hf O Hf O O Hf O Hf O Hf O O Hf O Hf O O O O O O Hf O O O O Hf Hf Hf O O O O O Hf O Hf O O O Hf Hf Hf O O Hf O Hf O O O O O O La O Zr O O O O O O O La O Zr O O Zr Zr O Zr Zr O O", "tags": "01010100010011000111100111110000001010000111001100110011100000001111001121211112211112222111111121111222212212222111221122211112121121122122112111111111111111111111111", "positions_angstrom": [[1.491, 1.993, 9.098], [2.695, 4.129, 10.582], [9.067, 2.102, 5.592], [5.157, 5.269, 13.89], [9.126, 8.83, 7.749], [2.192, 5.949, 12.417], [10.117, 4.784, 8.473], [3.852, 3.66, 6.761], [1.049, 8.034, 7.816], [4.149, 4.39, 12.946], [8.272, 7.332, 5.749], [5.706, 0.946, 8.319], [7.312, 2.308, 9.849], [0.33, 10.133, 9.252], [5.2, 6.271, 7.375], [8.322, 10.027, 5.554], [3.523, 3.583, 8.321], [0.67, 0.967, 10.094], [2.716, 4.428, 12.158], [8.492, 3.736, 11.838], [-0.016, 6.106, 15.838], [2.605, 4.09, 5.848], [10.39, 8.672, 8.752], [1.258, 0.441, 11.531], [4.475, 5.967, 15.262], [8.382, 2.269, 11.058], [9.052, 5.44, 15.497], [8.788, 5.202, 11.112], [1.323, 4.971, 6.223], [8.034, 4.657, 5.946], [4.728, 7.453, 6.369], [4.507, 6.543, 8.823], [7.152, 0.854, 9.07], [3.943, 8.838, 6.665], [2.617, 7.558, 10.367], [4.949, 4.838, 6.671], [9.962, 4.773, 10.06], [9.481, 3.463, 7.769], [6.614, 1.457, 5.873], [8.233, 0.871, 7.851], [0.058, 4.29, 5.483], [7.131, 10.225, 10.192], [5.788, 1.642, 13.938], [3.93, 7.924, 9.482], [1.112, 4.947, 7.851], [1.286, 8.006, 6.204], [6.602, 8.747, 15.652], [3.82, 1.798, 10.416], [4.82, 10.1, 6.238], [6.773, 6.34, 7.636], [7.472, 5.917, 10.633], [9.963, 7.764, 10.03], [9.26, 3.594, 6.152], [5.319, 1.043, 6.728], [2.895, 2.826, 9.602], [4.94, 8.659, 10.492], [7.753, 7.738, 16.168], [9.29, 6.03, 7.834], [9.034, 8.709, 6.125], [0.013, 8.662, 5.475], [8.076, 6.075, 6.752], [2.578, 8.879, 5.815], [1.52, 6.485, 5.726], [8.101, 0.973, 6.228], [9.52, 6.272, 12.145], [2.375, 7.473, 11.952], [9.99, 7.737, 11.642], [0.922, 8.164, 12.223], [3.565, 8.89, 8.244], [4.25, 2.17, 6.332], [5.559, 6.676, 13.16], [9.104, 8.952, 12.271], [6.495, 5.146, 23.642], [7.049, 2.971, 18.194], [3.783, 5.383, 23.742], [3.545, 6.41, 17.109], [1.388, 9.344, 17.661], [3.479, 7.009, 19.876], [9.017, 5.637, 19.185], [3.9, 1.481, 23.782], [7.807, 0.032, 23.784], [2.808, 7.894, 15.847], [1.469, 6.901, 18.029], [7.077, 5.123, 18.397], [0.081, 3.576, 18.292], [6.564, 7.074, 22.956], [1.001, 3.339, 22.173], [4.861, 7.096, 24.175], [10.081, 3.264, 23.762], [4.213, 10.034, 15.244], [8.901, 8.912, 19.306], [9.271, 0.145, 20.049], [9.956, 1.558, 13.623], [1.825, 8.504, 19.518], [7.959, 1.044, 21.399], [0.721, 9.446, 14.671], [9.157, 8.854, 23.578], [1.915, 4.371, 20.532], [3.972, 4.621, 19.793], [5.445, 0.601, 17.267], [5.736, 1.59, 18.919], [7.623, 7.832, 24.349], [7.91, 5.956, 21.811], [8.773, 4.883, 23.336], [5.29, 1.73, 22.349], [4.989, 8.382, 19.676], [2.314, 1.89, 22.7], [4.493, 5.17, 21.928], [0.708, 10.067, 20.273], [1.929, 4.796, 23.179], [2.578, 10.273, 23.942], [8.082, 8.787, 21.867], [5.985, 3.652, 22.194], [9.148, 8.51, 16.443], [2.78, 9.126, 21.627], [4.17, 2.666, 19.425], [9.856, 6.543, 23.822], [3.772, 8.71, 23.412], [0.669, 5.308, 19.131], [6.098, 0.228, 15.296], [4.23, 3.431, 24.257], [5.091, -0.209, 23.902], [7.618, 3.07, 23.24], [7.25, 6.845, 17.401], [4.615, 8.026, 17.672], [8.903, 2.548, 17.166], [6.18, 4.12, 20.314], [8.984, 1.575, 23.119], [7.638, 1.469, 12.253], [-0.195, 0.126, 23.729], [6.571, 7.074, 19.859], [1.763, 2.949, 17.169], [6.427, -0.11, 22.276], [8.504, 7.257, 20.239], [0.494, 7.028, 20.448], [2.476, 7.124, 23.638], [1.286, -0.006, 22.208], [2.04, 3.791, 15.473], [0.893, 6.601, 22.43], [5.398, 8.545, 22.009], [-0.066, 1.618, 21.567], [-0.334, 4.875, 21.794], [0.435, 8.57, 22.545], [5.952, -0.116, 20.117], [1.672, 3.377, 12.768], [6.835, 7.951, 11.494], [9.25, 4.2, 14.427], [0.072, 10.276, 13.036], [7.774, 1.663, 15.645], [9.774, 1.702, 10.54], [2.586, 4.689, 18.116], [0.124, 2.201, 16.152], [3.465, 9.688, 19.152], [8.056, 6.611, 14.984], [8.367, 4.566, 16.741], [5.237, 0.607, 11.65], [5.855, 9.463, 13.346], [3.311, 9.929, 17.083], [3.332, 8.338, 12.886], [6.423, 4.332, 14.196], [0.592, 8.113, 16.188], [0.514, 3.154, 14.312], [5.033, 5.31, 18.179], [4.578, 8.147, 14.384], [7.525, 2.712, 13.888], [8.953, 1.124, 18.48], [2.747, 1.294, 17.158]]}, "run_times": ["melt and quench of 2 cells with the learned potential PET-MAD, 64 runs (167 atoms): 2,457 to 5,868 s each on 4 vCPUs (AMD EPYC, Intel Xeon).", "r²SCAN relaxation, 128 runs (167 atoms): 83 to 925 s each on 16 vCPUs (AMD EPYC, Intel Xeon).", "HSE06 single point, 4 runs (167 atoms): 431 to 597 s each on 16 vCPUs (AMD EPYC)."]}